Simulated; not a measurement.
{"formula": "MoFeGaC", "space_group": "P-3m1", "property": "plasma frequency and Fermi velocity", "method": {"name": "r²SCAN", "program": "The DFT code and BoltzTraP2 26.3.1", "known_error": "In our tests on 28 metals, its plasma frequencies missed the measured ones by 13% in the median and were mostly too high, most of all in the magnets Fe and FeSn, at 1.7 and 2.6 times the measured."}, "notes": ["BoltzTraP2 interpolated the bands from 8277 irreducible k-points. The sums over the Fermi surface are at 300 K, without spin–orbit coupling, averaged over magnetic domains. The plasma frequency is Drude's, unscreened. All electrons are taken to have one mean free path λ, which isn't calculated. Correlations that make electrons heavier are left out.", "These are the figures of the magnetic order that is given, and can change much with that order.", "The remaining notes are on the crystal's structure and ground state.", "r²SCAN puts the magnetic metals Cr, Fe and Co too low in energy beside many of their compounds, so one that has been made can seem unstable, most of all where that element is among its competing phases.", "A non-collinear magnetic order, of which none was calculated, may be lower.", "r²SCAN can give a metal moments that are too large, or that the real one lacks, and can choose the wrong order."], "caution": "The crystal's structure or ground state is in some doubt; see the notes after the results.", "structure": {"cell": {"a": 2.962, "c": 12.594}, "sites": [["Mo", "2d", "1/3", "2/3", 0.0978], ["Fe", "2d", "1/3", "2/3", 0.4232], ["Ga", "2d", "1/3", "2/3", 0.7324], ["C", "1a", 0, 0, 0], ["C", "1b", 0, 0, 0.5]], "relaxed_in": "r²SCAN", "starting_structure": "a calculated one from the Open Quantum Materials Database"}, "values": {"plasma_frequency_eV": 2.92, "rms_fermi_velocity_1e5_m_per_s": 3.12, "resistivity_times_mean_free_path_1e-16_ohm_m2": 22.1, "lowest_plasma_frequency_eV": 1.1, "highest_plasma_frequency_eV": 3.49, "resistivity_times_mean_free_path_along_best_axis_1e-16_ohm_m2": 16.1, "resistivity_times_mean_free_path_along_worst_axis_1e-16_ohm_m2": 83.4}, "ground_state": {"method": "r²SCAN", "program": "dft", "energy_above_hull_meV_per_atom": 165, "magnetic_order": "antiferromagnetic"}, "notes_on_the_results": {"notes": ["The plasma frequency is 3.49 eV in the ab plane and 1.10 along c, with a root mean square of 2.92. On their own k-mesh, these sums have 0.40 states per eV and atom at the Fermi level.", "The resistivity times λ is 16.1 × 10⁻¹⁶ Ω m² in the ab plane and 83.4 along c, with a harmonic mean of 22.1.", "The remaining notes are on the crystal's structure and ground state.", "In its magnetic order, a distortion strains the crystal by up to 0.2% and shifts atoms by up to 0.02 Å, which is averaged out in the structure that is given."]}, "run_times": {"this_property": ["r²SCAN single point with band energies, 42 runs (32 atoms, 288 k-points, spin-polarised): from 2.2 min (bands at 154 k-points) to 12 min (bands at 376 k-points) on 16 vCPUs, summing to 3.9 h.", "BoltzTraP2, band interpolation and Boltzmann transport, 5 runs (32 atoms): from 5 s (26 bands, 59 irreducible k-points) to 48 s (28 bands, 2,982 irreducible k-points) on 4 vCPUs (Intel Xeon), summing to 75 s.", "BoltzTraP2, band interpolation and Boltzmann transport (32 atoms, 28 bands, 8,277 irreducible k-points): 3.5 min on 32 vCPUs (Intel Xeon).", "Together these used 64 vCPU-hours."]}}